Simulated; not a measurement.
{"formula": "AgReO2F4", "space_group": "P-42_1m", "property": "relaxed structure and formation energy", "method": {"name": "r²SCAN+rVV10", "program": "our DFT code", "known_error": "On layered crystals in our tests, it missed measured formation enthalpies by 0.08 eV per atom and volumes by 1.9% on average; but in 131 F-rich crystals, r²SCAN+rVV10, mostly without a U, made every volume smaller than the measured one, by 6% on average. Its competing phases and elements may have used any of our builds. Put on one zero, their energies agreed within 0.13 meV per atom in nine of ten, but about one magnetic run in fifty ended in another state."}, "notes": ["A learned potential took the relaxation's first steps, and DFT finished it. No distortion of lower symmetry was looked for, except any that an order of spins or orbitals brings, so the crystal may be unstable against one.", "The values with spin–orbit coupling rest on a further run, with no atom moved. All the others leave it out. In our tests on six compounds, our DFT code and VASP differed by 0.01 eV per atom on average in the coupling's effect on the formation energy.", "The hull is built from a list of measured and predicted phases of these elements, in the same method. Most of those were relaxed by a learned potential and then loosely by DFT, which in a few left the potential's cell as it was.", "In our tests the cohesive energies of 22 transition metals missed by 0.4 eV per atom on average, and a compound carries its elements' errors in proportion.", "A label such as F1 counts that element's sites, in the structure's order.", "The formation energy is relative to fcc Ag, hcp Re, O₂ molecules and F₂ molecules.", "Our list of phases has no other structure of this formula, so none was compared.", "r²SCAN+rVV10 puts Cu's and Ag's filled d levels too high, so such a compound's gap is typically 1 to 2 eV too narrow, and can close.", "With spin–orbit coupling a gap in r²SCAN+rVV10 is usually too narrow, so it needn't be nearer the real one than the gap without."], "values": {"formation_energy_eV_per_atom": -1.924, "energy_above_hull_meV_per_atom": 0, "cohesive_energy_eV_per_atom": 4.48, "band_gap_eV": 1.98, "gap_is_direct": false, "least_direct_gap_eV": 2.06, "density_g_per_cm3": 5.73, "volume_Å3_per_atom": 14.55, "magnetic_order": "none", "formation_energy_with_spin_orbit_eV_per_atom": -1.912, "band_gap_with_spin_orbit_eV": 1.8, "least_direct_gap_with_spin_orbit_eV": 1.84, "dimensions_of_bonding": 2, "is_polar": false, "nearest_neighbours_Å": {"Re–O": 1.68, "Re–F": 1.87, "Ag–F": 2.32}, "neighbours": {"Ag": "6 F (2 at 2.32, 2 at 2.43 and 2 at 2.49 Å)", "Re": "2 O at 1.68 Å (104° apart) and 4 F (2 at 1.87 and 2 at 2.03 Å) [ReO₂F₄ octahedron, uneven bonds, angles 74 to 104°]", "O": "1 Re at 1.68 Å", "F1": "1 Re at 2.03 Å and 2 Ag at 2.32 and 2.43 Å", "F2": "1 Re at 1.87 Å and 1 Ag at 2.49 Å (Re–F–Ag 142°)"}, "shortest_distances_of_other_pairs_Å": {"Ag–Re": 3.71, "Ag–Ag": 3.78}, "lowest_mixture_of_other_formulas": [{"formula": "AgRe4O8F13", "space_group": "C2", "share_of_atoms": 0.812, "formation_energy_eV_per_atom": -2.095, "structure_is_by_analogy": true}, {"formula": "AgF", "space_group": "P6_3/mmc", "share_of_atoms": 0.188, "formation_energy_eV_per_atom": -1.169, "structure_is_from": "our own calculations"}], "energy_above_that_mixture_meV_per_atom": -2}, "structure": {"cell": {"a": 4.911, "c": 9.657}, "sites": [["Ag", "2c", 0, 0.5, 0.0771], ["Re", "2c", 0, 0.5, 0.6924], ["O", "4e", 0.1907, 0.6907, 0.5851], ["F", "4e", 0.1767, 0.6767, 0.8604], ["F", "4e", 0.2352, 0.7352, 0.272]], "relaxed_in": "r²SCAN+rVV10", "before_relaxation": {"source": "a calculated one, made by putting other elements into a structure from the Materials Project or the Crystallography Open Database and relaxing it with the learned potential PET-OMat", "space_group": "P-42_1m", "cell": {"a": 5.253, "c": 9.916}, "sites": [["Ag", "2c", 0, 0.5, 0.0894], ["Re", "2c", 0, 0.5, 0.7097], ["O", "4e", 0.1806, 0.6806, 0.6025], ["F", "4e", 0.1709, 0.6709, 0.8735], ["F", "4e", 0.2473, 0.7473, 0.2585]]}}, "notes_on_the_results": {"notes": ["Through its 6 F, Ag shares an edge with 1 Re, and corners with 4 Ag (Ag–F–Ag 105°) and 4 Re. Through its 2 O and 4 F, Re shares an edge with 1 Ag, and corners with 4 Ag.", "The strongest bonds, judged by their lengths, form layers, and the shortest contact between those is O–O at 3.01 Å.", "The AgF in the mixture lies 30 meV per atom below a measured form, which is in space group Fm-3m (COD 9008598).", "The relaxed crystal is itself among the listed phases, one built by analogy with a form of LiReO₂F₄.", "No moments survive from a start with parallel spins.", "The band gap is indirect, from a point near k = (0.46, 0, 0.48) to M. The least direct gap lies at a point near k = (0.42, 0.03, 0.5). Here k is in the reciprocal axes of the conventional cell."]}, "run_times": {"relaxation_and_ground_state": ["Our DFT code, r²SCAN+rVV10 single point, 2 runs (16 atoms): 9 s (32 k-points) and 23 s (75 k-points, spin-polarised) on 4 vCPUs (Intel Xeon).", "Our DFT code, r²SCAN+rVV10 relaxation, 2 runs (16 atoms): 15 s (75 k-points, 9 steps) and 25 s (192 k-points, 2 steps) on 16 vCPUs (Intel Xeon).", "Our DFT code, r²SCAN+rVV10 single point with band energies (16 atoms, 75 k-points, bands at 46 k-points): 9 s on 16 vCPUs (AMD EPYC).", "Our DFT code, r²SCAN+rVV10 single point with band energies, 2 runs (16 atoms, 75 k-points): 18 s (bands at 24 k-points) and 18 s (bands at 17 k-points) on 4 vCPUs.", "Our DFT code, r²SCAN+rVV10+SOC single point with band energies, 2 runs (16 atoms, 32 k-points): 12 s (bands at 14 k-points) and 27 s (with a search for the band edges over many further k-points) on 16 vCPUs.", "Together these used 28 vCPU-minutes."]}}